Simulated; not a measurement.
{"formula": "La4SnSi3", "space_group": "Cm", "property": "Mössbauer parameters", "of": {"nucleus": "119Sn"}, "method": {"name": "r²SCAN", "program": "dft", "known_error": "In our tests its isomer shifts missed 27 measured ones by 0.12 mm/s on average, and its splittings were typically a quarter off, and too large for tin(II)."}, "notes": ["The parameters are for atoms at rest. Velocities are for the γ ray of 23.87 keV. The splitting has the sign of eQVzz, for the excited level's tabulated quadrupole moment Q of −132 mb (Stone, IAEA, INDC(NDS)-0833, 2021).", "The hyperfine field rests on the calculated magnetic order, leaves out its orbital and dipolar parts, and isn't given as a value. At Sb in Pd₂MnSb it was 15% too large (Phys. Rev. C 13, OSTI 7362589).", "The isomer shift is against CaSnO₃ or SnO₂, from the density at the nucleus by a straight line that is fitted to the measured shifts of 27 sites. How well it ranks similar crystals hasn't been tested.", "Spin–orbit coupling is left out, which can move the gradients at and beside Sn. In our tests it moved some heavy elements' by next to nothing, and Bi's in Bi₂Se₃ by over half.", "The gradients are those of the magnetic state, whose order, uneven filling of the orbitals or slight distortion can give a site a gradient or an asymmetry that the structure's symmetry forbids."], "caution": "The crystal's structure or ground state is in some doubt; see the notes after the results.", "values": {"sites": {"Sn": {"isomer_shift_mm_per_s": 1.94, "quadrupole_splitting_mm_per_s": 1.42, "Vzz_1e21_V_per_m2": -16.1, "asymmetry": 0.61, "Vzz_axis": "along b", "contact_hyperfine_field_T": null}}}, "structure": {"cell": {"a": 13.804, "b": 4.67, "c": 6.811, "beta": 90.59}, "sites": [["La", "2a", 0, 0, 0], ["La", "2a", 0.1006, 0, 0.5064], ["La", "2a", 0.2676, 0, -0.0014], ["La", "2a", 0.8189, 0, 0.5264], ["Sn", "2a", 0.4484, 0, 0.3161], ["Si", "2a", 0.4553, 0, 0.7134], ["Si", "2a", 0.6361, 0, 0.8225], ["Si", "2a", 0.6461, 0, 0.1888]], "relaxed_in": "r²SCAN", "starting_structure": "a calculated one from the Open Quantum Materials Database"}, "ground_state": {"method": "r²SCAN", "program": "dft", "energy_above_hull_meV_per_atom": 30, "magnetic_order": "ferromagnetic", "kind_of_order_is_decided_in_this_method": false}, "notes_on_the_results": {"notes": ["At Sn the calculation gives a contact hyperfine field of −0.9 T, counted as positive along the crystal's net spin moment.", "By Löwdin's projections, Sn's valence shell holds 1.32 s and 2.87 p electrons, of which the p orbital along the axis of Vzz holds 1.08 electrons, and the two across it 0.89 each on average. These counts move charge from anions to cations, so they compare only between sites with like neighbours, and to about 0.03 electron. In our tests an imbalance of under 0.2 electron followed the gradient poorly. In a few test crystals an s electron was worth about +3.6 mm/s of shift, and a p electron −0.4.", "The remaining notes are on the crystal's structure and ground state.", "The magnetic order is undecided, since a rougher run with opposed spins, which are slight within the atomic spheres, ended near or below parallel spins and wasn't followed up. DFT often gives a metal weak moments that the real one lacks, so this one's may not be real."]}, "run_times": {"this_property": ["r²SCAN single point with electric field gradients, 2 runs (8 atoms, spin-polarised): 2.0 min (900 k-points) and 3.8 min (1,728 k-points) on 16 vCPUs (AMD EPYC).", "r²SCAN single point (8 atoms, 432 k-points, spin-polarised): 92 s on 16 vCPUs (AMD EPYC).", "Together these used 2.0 vCPU-hours."]}}